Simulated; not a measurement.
{"formula": "Cd5Te4Se", "space_group": "P3m1", "property": "spin–orbit splittings at the band edges", "method": {"name": "r²SCAN with spin–orbit coupling", "program": "dft", "known_error": "In our tests on 11 semiconductors with no atom heavier than tellurium, r²SCAN's split-off energies were typically 5% under the measured ones (in Carrier and Wei, arXiv:cond-mat/0403409), while its gaps are usually too narrow, and its spin splittings have had only one test against measurement (Sakano et al., arXiv:1205.3005)."}, "notes": ["The bands, and so the gap, were made self-consistent with spin–orbit coupling, with no atom moved.", "The remaining notes are on the crystal's structure and ground state.", "Without spin–orbit coupling, a narrow gap in r²SCAN+rVV10 of a compound of Sb, Te, Hg or Tl can be too wide as well as too narrow.", "With spin–orbit coupling a gap in r²SCAN+rVV10 is usually too narrow, so it needn't be nearer the real one than the gap without."], "caution": "The crystal's structure or ground state is in some doubt; see the notes after the results.", "values": {"r²SCAN_gap_without_the_coupling_eV": 0.82, "r²SCAN_gap_with_the_coupling_eV": 0.56, "valence_top_at": "Γ", "conduction_bottom_at": "Γ", "valence_spin_splitting_meV": 0, "valence_spin_splitting_coefficient_α_eV_Å": "under 0.05", "conduction_spin_splitting_meV": 0, "conduction_spin_splitting_coefficient_α_eV_Å": 0.19}, "measured": ["Measured on Cd5Te4Se (alloy, F-43m): band gap 1.43 eV (photoluminescence)."], "structure": {"cell": {"a": 4.546, "c": 37.244}, "sites": [["Cd", "1a", 0, 0, 0], ["Cd", "1a", 0, 0, 0.1928], ["Cd", "1a", 0, 0, 0.3853], ["Cd", "1a", 0, 0, 0.5902], ["Cd", "1a", 0, 0, 0.795], ["Cd", "1b", "1/3", "2/3", 0.0901], ["Cd", "1b", "1/3", "2/3", 0.2829], ["Cd", "1b", "1/3", "2/3", 0.4877], ["Cd", "1b", "1/3", "2/3", 0.6926], ["Cd", "1b", "1/3", "2/3", 0.8973], ["Te", "1a", 0, 0, 0.1167], ["Te", "1a", 0, 0, 0.3096], ["Te", "1a", 0, 0, 0.5144], ["Te", "1a", 0, 0, 0.7192], ["Te", "1a", 0, 0, 0.9239], ["Te", "1b", "1/3", "2/3", 0.412], ["Te", "1b", "1/3", "2/3", 0.6168], ["Te", "1b", "1/3", "2/3", 0.8216], ["Se", "1b", "1/3", "2/3", 0.019], ["Se", "1b", "1/3", "2/3", 0.2118]], "relaxed_in": "r²SCAN+rVV10", "starting_structure": "a calculated one from the Alexandria database"}, "ground_state": {"method": "r²SCAN+rVV10", "program": "dft", "energy_above_hull_meV_per_atom": 14, "magnetic_order": "none"}, "notes_on_the_results": {"notes": ["Without the coupling, neither edge is a threefold level that lies clear of the other bands, so no split-off energy is given.", "Spins at the valence edge: the band's two branches lie within 1 meV of each other. Near Γ they have no splitting that is linear in k, or one with a coefficient under 0.05 eV Å.", "Spins at the conduction edge: the band's two branches lie within 1 meV of each other. Near Γ they part by 2αk, with a linear coefficient α of 0.19 eV Å across [0 0 1] and next to nothing along it. The spins circle round the point at right angles to k, in Rashba's pattern. Their component along any one axis makes up at most 50% of their squared length, with each direction of k weighted by its splitting squared. Rashba's pattern makes up 100% of the spins' squared length, with the same weights.", "The remaining notes are on the crystal's structure and ground state.", "The ground state's band edges weren't searched for again with spin–orbit coupling, so its gap with that may be too wide."]}, "run_times": {"this_property": ["r²SCAN single point, 2 runs (20 atoms): 27 s (25 k-points) and 45 s (64 k-points) on 4 vCPUs (AMD EPYC).", "r²SCAN single point with band energies (20 atoms, 49 k-points, bands at 37 k-points): 37 s on 16 vCPUs (AMD EPYC).", "r²SCAN single point with band energies (20 atoms, 49 k-points, bands at 6 k-points): 51 s on 4 vCPUs (AMD EPYC).", "r²SCAN+SOC single point with band energies (20 atoms, 36 k-points, with a search for the band edges over many further k-points): 3.2 min on 16 vCPUs (AMD EPYC).", "Together these used 70 vCPU-minutes."]}}